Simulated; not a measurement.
{"formula": "La5InS8", "space_group": "I-4", "property": "large polarons", "method": {"name": "r²SCAN, by Fröhlich's model and Feynman's solution of it, from the band masses, the Born charges and the vibrations at Γ", "program": "dft", "known_error": "In our tests on six simple semiconductors and halides, the electrons' coupling lay within 20% of the value that follows from measurements in five (listed by Devreese, arXiv:cond-mat/0004497) and was half of it in CuCl (whose measured phonon we took from memory), and holes, edges of d or f bands and compounds of Pb, Bi or Po weren't tested."}, "notes": ["Spin–orbit coupling is left out. Where an edge is made of the levels of In, other than s levels, it can change that carrier's mass severalfold, and the other values change with the mass.", "Masses are in electron masses, at the polar phonons' energy from each band edge, and α is the Fröhlich coupling. The model leaves out short-range forces, which can trap a carrier whatever its α.", "Here k is in the reciprocal vectors of the cell that is given."], "caution": "Some of these results are doubtful; see the notes after them.", "values": {"electron_frohlich_coupling": 1.73, "electron_polaron_binding_meV": 55, "electron_polaron_mass_m_e": 1.2, "hole_frohlich_coupling": 1.65, "hole_polaron_binding_meV": 53, "hole_polaron_mass_m_e": 1.1, "mean_longitudinal_polar_phonon_meV": 31}, "structure": {"cell": {"a": 8.864, "c": 8.732}, "sites": [["La", "2a", 0, 0, 0], ["La", "8g", 0.1342, 0.248, 0.6198], ["In", "2c", 0, 0.5, 0.25], ["S", "8g", 0.0745, 0.3166, 0.9371], ["S", "8g", 0.0768, 0.1645, 0.3015]], "relaxed_in": "r²SCAN", "starting_structure": "a calculated one from the Alexandria database"}, "ground_state": {"method": "r²SCAN", "program": "dft", "energy_above_hull_meV_per_atom": 38, "magnetic_order": "none"}, "notes_on_the_results": {"notes": ["ε∞ is 8.24 and ε₀ is 29.2, and 1/ε∞ − 1/ε₀, as a mean over directions, is 0.0868. The longitudinal polar modes that screen most lie between 18 and 36 meV.", "Electrons, at Γ: the conductivity mass is 0.88, and α uses ⟨√m⟩² = 0.88. Summed over the polar modes, α is 1.73, and with a mean phonon of 31 meV the length √(ħ/2mω) is 11.8 Å. The polaron is bound by 54.9 meV, and its mass is 1.2.", "Holes, at the zone-boundary point k = (0.5, 0.5, 0): the conductivity mass is 0.79, and α uses ⟨√m⟩² = 0.81. Summed over the polar modes, α is 1.65, and with a mean phonon of 31 meV the length √(ħ/2mω) is 12.3 Å. The polaron is bound by 52.5 meV, and its mass is 1.1.", "With so narrow a calculated gap, ε∞ and a light band's mass can be far off, and the polarons' values with them.", "The remaining notes are on the crystal's structure and ground state.", "At its size, the gap in r²SCAN is typically 20 to 40% too narrow, by our tests, and can be under half the real one."]}, "run_times": {"this_property": ["r²SCAN DFPT Γ-point phonons, permittivity and Born charges with their ground state (14 atoms, 4×4×4 k-mesh, further k-points of its own for the field's response): 50 s on 16 vCPUs (AMD EPYC).", "r²SCAN single point with band energies, 2 runs (14 atoms, 3×3×3 k-mesh): 9 s (bands at 49 k-points) and 23 s (bands at 91 k-points) on 16 vCPUs.", "Together these used 22 vCPU-minutes."]}}